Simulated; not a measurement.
{"formula": "CsNaV2Br8", "space_group": "R-3", "property": "band gap", "method": {"name": "HSE06, without phonons or spin–orbit coupling", "program": "dft", "known_error": "In our tests on 44 magnetic insulators of 3d metals, HSE06 missed the measured gap, mostly an edge of absorption, by 0.7 eV on average, and was usually too wide."}, "notes": ["HSE06's band edges were sought on its k-mesh, at points where the ground state's bands lie at or near their edges, and where its own levels pointed to a narrower gap. So a place that symmetry doesn't fix is usually taken from those bands, and is only rough.", "Excitations within a partly filled d shell can absorb light far below this gap.", "Coordinates of k are in the reciprocal axes of the conventional cell.", "The remaining notes are on the crystal's structure and ground state.", "r²SCAN+U+rVV10 can choose the wrong magnetic order, or give one to a crystal that really has none."], "caution": "The crystal's structure or ground state is in some doubt; see the notes after the results.", "structure": {"cell": {"a": 6.86, "c": 29.091}, "sites": [["Cs", "3a", 0, 0, 0], ["Na", "3b", 0, 0, 0.5], ["V", "6c", 0, 0, 0.2499], ["Br", "6c", 0, 0, 0.3316], ["Br", "18f", -0.0083, 0.3444, 0.441]], "relaxed_in": "r²SCAN+U+rVV10 (U = 1 eV on V)", "starting_structure": "a calculated one from the Alexandria database"}, "values": {"band_gap_eV": 3.18, "gap_type": "direct", "valence_top_at": "near k = (0.03, 0.44, 1.4)", "conduction_bottom_at": "near k = (0.03, 0.44, 1.4)", "least_direct_gap_eV": 3.18, "sizes_of_the_largest_moments_within_atomic_spheres_μB": {"V": 1.75}}, "ground_state": {"method": "r²SCAN+U+rVV10", "program": "dft", "energy_above_hull_meV_per_atom": 81, "band_gap_eV": 2.04, "magnetic_order": "ferromagnetic", "kind_of_order_is_decided_in_this_method": false}, "notes_on_the_results": {"notes": ["Both edges belong to the majority spin.", "The valence bands are as high at the zone-boundary point k = (0, 0.5, 1), to within 0.01 eV.", "The remaining notes are on the crystal's structure and ground state.", "The magnetic order is undecided, since the lowest states are too close to rank with confidence.", "The gap depends on the order: in r²SCAN+U+rVV10 and on the same k-points, another state, with opposed spins and no net moment, has a gap that is 0.06 eV wider."]}, "run_times": {"this_property": ["HSE06 single point with band energies (12 atoms, 25 k-points, bands at 5 k-points, spin-polarised): 79 s on 16 vCPUs (Intel Xeon)."]}}